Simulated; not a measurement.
{"formula": "Sc4RhIn3", "space_group": "P4/mmm", "property": "electric field gradients and quadrupole couplings", "method": {"name": "r²SCAN", "program": "dft", "known_error": "In our tests on 74 crystals, none a known magnet or with a U, 83 quadrupole couplings lay typically 10% from the measured ones, but small ones can be far off, and in four salts with nearly degenerate d orbitals Fe's Mössbauer splittings were mostly 1.6 to 3 times too large."}, "notes": ["The gradients are for atoms at rest. Vzz is the tensor's principal value of largest size. A coupling is the size of eQVzz/h, for the isotope's tabulated quadrupole moment Q (Stone, IAEA, INDC(NDS)-0833, 2021). A site's number counts its element's sites in the structure's order.", "Spin–orbit coupling is left out, which can move the gradients at and beside In. In our tests it moved some heavy elements' by next to nothing, and Bi's in Bi₂Se₃ by over half.", "The gradients are those of the magnetic state, whose order, uneven filling of the orbitals or slight distortion can give a site a gradient or an asymmetry that the structure's symmetry forbids. Where it makes a site's atoms differ, the largest is given. An NQR line leaves out the hyperfine field of that order, which would split it.", "The remaining notes are on the crystal's structure and ground state.", "r²SCAN can give a metal moments that are too large, or that the real one lacks, and can choose the wrong order."], "caution": "Some of these results are doubtful; see the notes after them.", "values": {"sites": {"Sc1": {"Vzz_1e21_V_per_m2": -0.17, "asymmetry": 0.0, "isotope": "45Sc", "quadrupole_coupling_size_MHz": 0.884, "highest_NQR_line_MHz": 0.189}, "Sc2": {"Vzz_1e21_V_per_m2": 1.2, "asymmetry": 0.0, "isotope": "45Sc", "quadrupole_coupling_size_MHz": 6.4, "highest_NQR_line_MHz": 1.37}, "Rh": {"Vzz_1e21_V_per_m2": 2.92, "asymmetry": 0.0}, "In1": {"Vzz_1e21_V_per_m2": -13.3, "asymmetry": 0.0, "Vzz_axis": "along c", "isotope": "115In", "quadrupole_coupling_size_MHz": 249, "highest_NQR_line_MHz": 41.5}, "In2": {"Vzz_1e21_V_per_m2": -11.2, "asymmetry": 0.0, "Vzz_axis": "along c", "isotope": "115In", "quadrupole_coupling_size_MHz": 209, "highest_NQR_line_MHz": 34.8}}}, "structure": {"cell": {"a": 3.186, "c": 16.49}, "sites": [["Sc", "2g", 0, 0, 0.0988], ["Sc", "2g", 0, 0, 0.3671], ["Rh", "1c", 0.5, 0.5, 0], ["In", "1d", 0.5, 0.5, 0.5], ["In", "2h", 0.5, 0.5, 0.2354]], "relaxed_in": "r²SCAN", "starting_structure": "a calculated one from the Alexandria database"}, "ground_state": {"method": "r²SCAN", "program": "dft", "energy_above_hull_meV_per_atom": 17, "magnetic_order": "antiferromagnetic", "kind_of_order_is_decided_in_this_method": false}, "notes_on_the_results": {"notes": ["By Löwdin's projections, In1's p orbital along the axis of Vzz holds 1.04 electrons, and the two across it 0.76 each on average; In2's p orbital along the axis of Vzz holds 1.04 electrons, and the two across it 0.77 each on average. These counts move charge from anions to cations, so they compare only between sites with like neighbours, and to about 0.03 electron. In our tests such counts followed large changes of a gradient, but not always those of about 10%.", "At Sc1, Sc2 and Rh, a coarser mesh of k-points may change the gradient by up to a quarter, or by 0.04 × 10²¹ V/m² where it is small.", "The remaining notes are on the crystal's structure and ground state.", "The magnetic order is undecided, since the lowest states are too close to rank with confidence."]}, "run_times": {"this_property": ["r²SCAN single point with electric field gradients, 2 runs (16 atoms, spin-polarised): 61 s (242 k-points) and 1.7 min (578 k-points) on 16 vCPUs (AMD EPYC).", "r²SCAN single point (16 atoms, 242 k-points, spin-polarised): 69 s on 16 vCPUs (AMD EPYC).", "Together these used 62 vCPU-minutes."]}}